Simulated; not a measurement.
{"formula": "CeAuAl", "space_group": "Pnma", "property": "Mössbauer parameters", "of": {"nucleus": "197Au"}, "method": {"name": "r²SCAN", "program": "dft", "known_error": "Those of linear gold(I) were 11 to 38% too small, and those of square-planar gold(III) up to 1.9 mm/s off, most of all where the measured one is near zero. These runs use the DFT code's usual PAW data, as the ground state did."}, "notes": ["The hyperfine field rests on the calculated magnetic order, leaves out its orbital and dipolar parts, which can be as large, and isn't given as a value. It has hardly been tested at this nucleus, and may be several times off.", "Spin–orbit coupling is left out, which can move the gradients at and beside Ce and Au. In our tests it moved some heavy elements' by next to nothing, and Bi's in Bi₂Se₃ by over half.", "The gradients are those of the magnetic state, whose order, uneven filling of the orbitals or slight distortion can give a site a gradient or an asymmetry that the structure's symmetry forbids.", "The line was fitted to shifts from −1.47 to +2.45 mm/s, so one outside that range may be further off.", "The remaining notes are on the crystal's structure and ground state.", "r²SCAN leaves the 4f electron of trivalent Ce at the Fermi level, which can make an insulator a metal. A partly filled 4f shell has several states in r²SCAN, and a calculation can end in one that is up to 0.1 eV per atom above the lowest.", "r²SCAN can give a metal moments that are too large, or that the real one lacks, and can choose the wrong order."], "caution": "The crystal's structure or ground state is in some doubt; see the notes after the results.", "values": {"sites": {"Au": {"isomer_shift_mm_per_s": null, "quadrupole_splitting_mm_per_s": 1.43, "Vzz_1e21_V_per_m2": 12.8, "asymmetry": 0.54, "Vzz_axis": "at 81° to its shortest bond (to Al)", "contact_hyperfine_field_T": null}}}, "structure": {"cell": {"a": 7.567, "b": 4.595, "c": 7.74}, "sites": [["Ce", "4c", 0.0098, 0.25, 0.1953], ["Au", "4c", 0.2973, 0.25, 0.9082], ["Al", "4c", 0.1716, 0.25, 0.5811]], "relaxed_in": "r²SCAN", "starting_structure": "a calculated one from the Materials Project"}, "ground_state": {"method": "r²SCAN", "program": "dft", "energy_above_hull_meV_per_atom": 0, "magnetic_order": "ferromagnetic", "kind_of_order_is_decided_in_this_method": false}, "notes_on_the_results": {"notes": ["The parameters are for atoms at rest. Velocities are for the γ ray of 77.3 keV. The splitting has the sign of eQVzz, for the ground level's tabulated quadrupole moment Q of +547 mb (Stone, IAEA, INDC(NDS)-0833, 2021).", "At Au the isomer shift comes out as +5.11 mm/s.", "At Au the calculation gives a contact hyperfine field of −13.1 T, counted as positive along the crystal's net spin moment.", "By Löwdin's projections in the DFT code, Au's d orbitals hold 9.50 electrons, and dxy + dx²−y² − (dxz + dyz)/2 − dz² is 0.00, with z along the axis of Vzz. These counts move charge from anions to cations, so they compare only between sites with like neighbours, and to about 0.03 electron. A positive imbalance makes Vzz more positive, but uneven p orbitals, which aren't counted, often outweigh it.", "The isomer shift is against a source in Pt, from the density at the nucleus by a straight line that is fitted to the measured shifts of 12 sites. It misses those by nearly a fifth of their range, so the shift isn't given as a value.", "The remaining notes are on the crystal's structure and ground state.", "The crystal's relaxation began in space group P6_3/mmc with 6 atoms in the primitive cell, and didn't keep that symmetry.", "Learned potentials relaxed some other structures of this formula and put them higher, and DFT didn't calculate them, so one may still be lower.", "The magnetic order is undecided, since the lowest states are too close to rank with confidence."]}, "run_times": {"this_property": ["r²SCAN single point with electric field gradients (24 atoms, 336 k-points, spin-polarised): 10 min on 16 vCPUs (Intel Xeon).", "r²SCAN single point with electric field gradients on a coarser k-mesh as a check (24 atoms, 180 k-points, spin-polarised): 5.6 min on 16 vCPUs (Intel Xeon).", "r²SCAN single point (24 atoms, 288 k-points, spin-polarised): 12 min on 16 vCPUs (AMD EPYC).", "Together these used 7.5 vCPU-hours."]}}